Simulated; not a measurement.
{"film": "Ir", "face": "Ir(111)", "precursor": "Ir(EtCp)(chd)", "co_reactants": ["(CH3)2NNH2"], "abbreviations": {"EtCpH": "1-ethylcyclopentadiene, C7H10", "EtCp": "ethylcyclopentadienyl, C7H9", "chd": "1,3-cyclohexadiene, C6H8", "C6H6": "benzene, C6H6"}, "about": "A calculated cycle of thermal atomic layer deposition (ALD), in growth on one face of the film itself, so it says nothing of nucleation on another material. Its values are calculated, and use a measurement only where they say so. The precursor and the process may never have been tried, and volatility wasn't calculated. * marks an adsorbed species, (g) a gas and (s) a solid. Formulas show which atoms are joined, and no multiple bonds.", "caveat": "In rev-vdW-DF2's tests of this slab with Cl, CO and an adatom, a finer k-mesh than the energies' moved an energy of adsorption by up to 0.02 eV (1.0%), a wider cell (where the site was the same) by 0.05 eV (2.3%), and more held layers by 0.06 eV (2.9%), where the percentages are of those energies' mean size.", "series": ["Thermal ALD on Ir(111) with (CH3)2NNH2, in which the metal's precursor changes", "Thermal ALD on Ir(111) from Ir(EtCp)(chd), in which the co-reactant changes", "Thermal ALD from Ir(EtCp)(chd) and (CH3)2NNH2, in which the film or its face changes"], "conditions": "Ir(EtCp)(chd) at 10 Pa for 2 s, then (CH3)2NNH2 at 100 Pa for 10 s, each followed by 5 s in vacuum.", "method": {"slab": "The slab was cut from the crystal at rev-vdW-DF2's lattice (a = 3.859 Å), and is 11.1 Å thick, with its lowest 67% of atoms held.", "dft": "Plane-wave PAW DFT in our DFT code. Each adsorbed fragment and each step was calculated alone on a slab about 11 to 14 Å wide. Learned potentials proposed poses and paths, and rev-vdW-DF2 gave the structures and the adsorbates' harmonic vibrations. r²SCAN+rVV10, optB88-vdW and RPBE are single points on those. optB88-vdW is close kin to rev-vdW-DF2, so their agreement shows little. RPBE has no dispersion, and can leave a molecule unbound on those structures, which acts as a false barrier to its landing, so its kinetics means little for bulky precursors.", "network": "The steps were listed by rule: the loss of each ligand, the scissions of small fragments, chosen transfers of H and of ligands, and the ways to volatile products. A step outside that list may be faster. A metal complex or silane that any of our cycles doses is taken only in the pose in which it lands, even where a step makes it on the face. Some have a form that is lower by 0.2 to about 2 eV, so such a step can be far too slow. A larger ligand breaks down only by the one or two routes that a rough search with the learned potential PET-MAD found easiest, and takes H in one order. That choice matters: for one Ru precursor, adding other cycles' carbon fragments cut the growth 7 to 600 times, and the precursor's own deposition thousands of times.", "rates": "Harmonic transition-state theory, on the adsorbates' own modes less a saddle's lowest, with those under 50 cm⁻¹ raised to that, and ideal gases with their full entropy. There's no tunnelling, and equivalent paths count once. Diffusion and a molecule's landing in its adsorbed state are assumed to have no barrier. An atom joins or leaves a solid, with no barrier, as a bare adatom. On a flat face a lone one usually lies well above the solid, so the last ligand may leave more easily at a real step or island. A metal atom can also do so with one of the face's O, as at a kink, and in a further run with one halogen. Either can give etching, which may or may not be real. Where DFT's layers of a compound film's own elements, or of Al or Zn, gather into islands, atoms also pass straight between those and the solids, which can speed etching as well as growth, though a step's values are a lone adatom's. Other atoms first have to leave theirs.", "simulation": "Our own mean-field rate equations, with 15 sites a nm² and nothing fitted to measurements, ran from the clean face for up to 100 cycles. Residues can go on building up for thousands, so even a growth that isn't marked as still changing may later fall, or stop. By-products never return, one with a metal, Si or B but no C or H leaves no faster than its vapour pressure in that functional allows (where it isn't also a reactant, and the calculated solids and 100 Pa of O2 can make it up; RPBE's is often many powers of ten above the others', and can give false etching), and the face keeps its structure. In a cycle, residues stay on top and block the face, and a solid that their chemical potentials favour is only noted. The precursor was also run by itself, on the steps that all its cycles on this face share, and once more with its metal's carbides, nitrides, oxides and phosphides free to grow and one atomic layer of the film within reach. Any carbon of its own can also become graphite, with no barrier, in a third such run, and in no other. In those three its own O, and its N except on a nitride, are crowded as its other fragments are. No other solid has a surface of its own, so the model can miss the growth of an oxide that ends a real window. The cycles ended sooner only where they repeated exactly, or were very slow to integrate. Any others are marked as still changing if their deposit varied by over 5% plus 0.005 atoms a nm² in the last 30, unless they swing. A swing's mean can depend on the time steps. Bare foreign adatoms that are under 1e-20 a site name no solid, unless the face also holds islands of them, or bare carbon chains.", "crowding": "A fragment's binding weakens as in DFT's layers of it, or of one with the same two or more atoms other than H, and steeply beyond the densest, which a small cell can make too sharp for a large ligand. Any other, and NH3, is raised by the layer's spreading pressure times its van der Waals footprint, and if it's volatile by at most its binding. Any attraction in DFT's layers is left out, unless single atoms gather into islands. A gas with a calculated vapour pressure counts as volatile above 1e-4 Pa, a sharp switch that can itself start or stop the growth. Only this cycle's own layers lend their curves, so another cycle on this face may crowd the same fragment differently. A molecule that may lie on top of the layer takes almost no room, so one that evaporates slowly can pile up past a layer. A metal complex's saddle is raised as its reactants are, and any other by the mean of its two sides. There are no hydrogen bonds between unlike species, so NH3 and H2O are hindered too much. In 5678 of our rev-vdW-DF2 calculations of a fragment or a saddle in a layer of another, made after this rule was chosen, the mean rise was 0.52 eV, and 0.80 eV by this rule, whose mean error was 0.50 eV (77% of the rises' mean size). 40% of those layers were of O, CO, Cl or F, and 75% on pure metals. A full layer can jam, since a step's products need their whole size in it, which can give a false lack of growth. Growth can be very sensitive to those sizes: making one residue 7% smaller cut one cycle's a hundredfold, and giving fragments that differ only in H their own sizes, in place of one, moved some onsets by over 200 K, in several functionals alike. The model also assumes that H crowds only H, that bare metal atoms crowd only each other, that a co-reactant's own O, N, halogen, Si, B, Al or Zn species crowd only each other (but for O beside a halide or oxide precursor), and that all the rest crowd each other. In DFT's layers those groups do crowd each other. The assumption stands in for a real layer's defects and for reactions on top of it, so the groups' amounts can add up to more than a real face holds. One further run has a single group. Where a layer was calculated in two cells, and its lone fragment binds more strongly in the wider one than in the narrower, that gain is left out, as is any smaller repulsion."}, "checks_against_measurements": ["This model missed our pass mark against published processes (70% of each outcome right, and temperatures within 50 K, better than guessing their median and 75% in order). So did an earlier version, whose cases guided its changes. It ran at its own doses, on flat faces, and is fitted to no case, but wasn't built blind to any. Growth counted, self-limited or not, at any temperature that the paper tried, unless one foreign solid stayed favoured. The figures are rev-vdW-DF2's. Its new cases are too few for a pass. Of 6 processes that grew the metal, it grew it in 3, but all of those are just old cases with one more dose. In 6 that grew an oxide or a nitride, it grew no metal, but nothing else either. For 7 precursors, its temperatures of decomposition were a mean 219 K from the published ones (42% of the absolute temperature; +162 K with its sign), or 120 K (23%; +40 K) if their carbon can become graphite, against 85 K for guessing their median. Many of the published ones are only upper bounds, and one is disputed. On the old cases, which are no test of the changes, it grew the metal in 19 of the 24 that did (RPBE in 4, and rev-vdW-DF2 in 2 if every adsorbate crowds every other), and wrongly in 3 of the 11 that didn't. It was off by 78 K (16%; +58 K) in 18 lowest reported temperatures of growth, against 47 K for guessing, and by 267 K (50%; +255 K) in 8 of decomposition, or 126 K (24%; +37 K) with graphite, against 86 K. Temperatures outside 50 to 650 °C count as those ends, and without graphite 9 of the 15 precursors didn't decompose below 650 °C. Most of the processes that grew the metal burn the ligands of Ru, Rh or Ir, and none confirms the model's growth from a chloride, or of a silicide or an aluminide.", "Against the tabulated enthalpies of 26 whole reactions of 12 precursors (halides, carbonyls and RuO₄), for each molecule of precursor, the mean absolute error was 1.57 eV (47% of the mean size) in rev-vdW-DF2, 1.59 (47%) in r²SCAN+rVV10, 1.94 (57%) in optB88-vdW and 1.76 (52%) in RPBE. Every one was too far uphill in every method, so the methods' spread doesn't show this error. VASP repeated three of them in all but RPBE, and was a further 0.05 to 0.36 eV uphill (2% to 13% of the error). In rev-vdW-DF2, 93 differences between them of over 0.3 eV (5.1 on average) were 15% off, and 95% had the right sign. So rev-vdW-DF2 missed our pass mark (0.5 eV and 15%). For 3 that burn two precursors' ligands, the mean absolute error was 5.53 eV (8.9% of the mean size) in rev-vdW-DF2, 4.46 (7.1%) in r²SCAN+rVV10, 5.67 (9.1%) in optB88-vdW and 4.88 (7.8%) in RPBE. So rev-vdW-DF2 missed our pass mark (the same).", "Against 15 barriers of small molecules on Ru, Rh, Ir and NiAl, derived from measurements (three are those of functionals that match molecular beams, one of them RPBE), the mean absolute error was 0.41 eV (46% of the mean size) in rev-vdW-DF2, 0.50 (55%) in r²SCAN+rVV10, 0.35 (39%) in optB88-vdW and 0.16 (18%) in RPBE. On average rev-vdW-DF2 put the 7 from the gas 0.56 eV (77%) too low, the 5 splittings on the surface 0.29 eV (31%) too low and the 3 recombinations 0.28 eV (22%) too high. In rev-vdW-DF2, 29 differences between them of over 0.2 eV (0.87 on average) were 58% off, and 86% had the right sign. So rev-vdW-DF2 missed our pass mark (0.2 eV and 25%, with differences under 50% off and 85% right in sign). RPBE met it. Trends between faces are barely tested. No measured case had a halogen, a precursor or a large ligand, or was on Mo or a silicide.", "Against 9 binding energies of H, O and small molecules on Ru, Rh and Ir, derived from measurements, the mean absolute error was 0.33 eV (29% of the mean size) in rev-vdW-DF2, 0.49 (43%) in r²SCAN+rVV10, 0.33 (29%) in optB88-vdW and 0.29 (25%) in RPBE. In rev-vdW-DF2, all of them were too strong. RPBE's error is mostly that of NH₃ and two alkanes, which it binds too weakly or not at all. In rev-vdW-DF2, 7 differences between them of over 0.2 eV (0.61 on average) were 25% off, and 100% had the right sign. So rev-vdW-DF2 missed our pass mark (0.2 eV and 25%, with differences under 50% off and 85% right in sign). Trends between faces are barely tested. No measured case had a halogen, a precursor or a large ligand, or was on Mo or a compound."], "this_network": {"fragments": 101, "steps": {"with a saddle": 140, "with no saddle on their lowest proposed path": 1, "with an estimated top": 4}, "layers": 13}, "how_steps_are_given": "Each functional's list is the reaction energy and the barrier (electronic, in eV), and log10 of the rate constant per second at 200, 300 and 400 °C. All are for the bare face, and count from reactants that lie apart, so crowding changes them. A rate is the constant times each reactant's coverage, and a landing's is for one site at its dose's pressure. The bonds and the prefactor are rev-vdW-DF2's, and the prefactor goes with the electronic barrier at 300 °C. The lists of fastest steps rank only scissions, chosen transfers and desorption, and not additions or most other reverse steps, which may be faster.", "cycle": {"simulation": "rev-vdW-DF2's at 500 °C", "outcome": "self-limited growth, with solid C favoured", "its last cycle's balance for each Ir atom, to two figures, without traces but with side reactions, which an endless supply of gas can make huge": "Ir(EtCp)(chd)(g) + 140000 (CH3)2NNH2(g) → Ir(s) + 0.98 C6H6(g) + 0.93 HN(CH3)2(g) + 88000 CH3NCH2(g) + 0.73 N2H4(g) + 2.1 CH2NH(g) + 0.12 C2H2(g) + 0.24 NHNH(g) + 110000 HCN(g) + 260000 H2(g) + 34000 N2(g) + 20000 NH3(g)", "route": "One closed route along that cycle's net flows, for one unit of Ir. Others run beside it, so its net reaction needn't be the balance.", "net": {"reaction": "Ir(EtCp)(chd)(g) + 13 (CH3)2NNH2(g) → Ir(s) + 13 CH3NCH2(g) + 13 HCN(g) + 43/2 H2(g)", "electronic energy, and free energy at 200, 300 and 400 °C with each gas at 1 bar, in eV": {"rev-vdW-DF2": [23.84, -5.89, -10.77, -15.72], "r²SCAN+rVV10": [27.33, -2.4, -7.28, -12.24], "optB88-vdW": [21.79, -7.94, -12.82, -17.77], "RPBE": [18.02, -11.71, -16.59, -21.54]}, "agreement": "The functionals agree on the sign at 300 °C, where they differ by up to 9.31 eV, or 78% of its mean size.", "by_other_methods": {"about": "Enthalpy at 298 K, partly from measurement. The gases and the solid's free atoms are in each method, in Gaussians, with rev-vdW-DF2's vibrations. The atoms condense by their elements' measured enthalpies of sublimation (CRC Handbook, 2000), and a compound forms from its elements in rev-vdW-DF2. It has no spin–orbit coupling, whose lowering of a heavy atom would put deposition further downhill. No rate or simulation uses it. Against the tabulated enthalpies of 12 reductions of gaseous halides and oxides by H₂, the mean absolute error was 0.46 eV (20% of the mean size) in ωB97M-V, 0.55 (23%) in ωB97M(2) and 0.35 (15%) in CCSD(T). So ωB97M-V missed our pass mark (0.5 eV and 15%). On the 26 reactions by which the slabs' methods were checked, the mean absolute error was 0.72 eV (21% of the mean size) in ωB97M-V, 0.85 (25%) in ωB97M(2) and 0.32 (9.4%) in CCSD(T). On the 3 that burn ligands, the mean absolute error was 1.68 eV (2.7% of the mean size) in ωB97M-V, 1.68 (2.7%) in ωB97M(2) and 0.32 (2.1%) in CCSD(T) (on the 1 that gave a value). No scored case had Rh or Ir.", "enthalpy_at_25_°C_eV": {"CCSD(T)": 15.5, "ωB97M-V": 18.06, "ωB97M(2)": 17.62}}}, "doses": [{"dose": "Ir(EtCp)(chd)", "sum": "Ir(EtCp)(chd)(g) + CCHCHC* + 10 N* → Ir(s) + CCHCHC(C)CHC* + 10 HCN(g) + 3 H2(g)", "steps": [{"step": "Ir(EtCp)(chd)(g) → Ir(EtCp)(chd)*", "rev-vdW-DF2": [-1.29, 0.0, 3.6, 3.6, 3.5], "r²SCAN+rVV10": [-1.71, 0.0, 3.6, 3.6, 3.5], "optB88-vdW": [-1.39, 0.0, 3.6, 3.6, 3.5], "RPBE": [0.55, 0.55, -7.9, -6.9, -6.1]}, {"step": "Ir(EtCp)(chd)* → Ir(chd)* + (EtCp)*", "note": "Its top is the highest of several saddles.", "rev-vdW-DF2": [-2.9, 0.42, 9.3, 9.9, 10.4], "r²SCAN+rVV10": [-3.12, 0.38, 9.8, 10.3, 10.7], "optB88-vdW": [-2.75, 0.55, 8.0, 8.8, 9.4], "RPBE": [-2.21, 1.06, 2.5, 4.3, 5.6], "bonds_at_the_saddle": "Ir–C 2.13 Å", "log10_prefactor": 13.6}, {"step": "Ir(chd)* → Ir(cyclo[CH2CHCHCHCHCH])* + H*", "rev-vdW-DF2": [-0.08, 0.57, 8.1, 8.8, 9.4], "r²SCAN+rVV10": [-0.14, 0.59, 7.8, 8.7, 9.2], "optB88-vdW": [-0.04, 0.58, 8.0, 8.8, 9.3], "RPBE": [0.04, 0.87, 4.9, 6.2, 7.2], "bonds_at_the_saddle": "C–H 1.53 Å", "log10_prefactor": 13.9}, {"step": "(EtCp)* → cyclo[C(CHCH3)CHCHCHCH]* + H*", "rev-vdW-DF2": [-0.56, 0.42, 9.7, 10.3, 10.8], "r²SCAN+rVV10": [-0.69, 0.35, 10.5, 10.9, 11.3], "optB88-vdW": [-0.5, 0.51, 8.7, 9.5, 10.0], "RPBE": [-0.36, 0.56, 8.2, 9.0, 9.7], "bonds_at_the_saddle": "C–H 1.39 Å", "log10_prefactor": 14.0}, {"step": "Ir(cyclo[CH2CHCHCHCHCH])* → Ir* + cyclo[CH2CHCHCHCHCH]*", "rev-vdW-DF2": [0.1, 0.68, 4.5, 5.6, 6.4], "r²SCAN+rVV10": [0.0, 0.62, 5.2, 6.2, 6.9], "optB88-vdW": [0.19, 0.78, 3.5, 4.8, 5.7], "RPBE": [0.91, 1.55, -4.7, -2.0, -0.1], "bonds_at_the_saddle": "Ir–C 2.31 Å", "log10_prefactor": 11.6}, {"step": "cyclo[C(CHCH3)CHCHCHCH]* → cyclo[C(CHCH2)CHCHCHCH]* + H*", "rev-vdW-DF2": [-0.11, 0.69, 6.5, 7.6, 8.4], "r²SCAN+rVV10": [-0.17, 0.67, 6.8, 7.9, 8.6], "optB88-vdW": [-0.03, 0.81, 5.4, 6.7, 7.6], "RPBE": [0.09, 0.87, 4.6, 6.1, 7.1], "bonds_at_the_saddle": "C–H 1.48 Å", "log10_prefactor": 13.7}, {"step": "cyclo[C(CHCH2)CHCHCHCH]* → cyclo[C(CHCH)CHCHCHCH]* + H*", "rev-vdW-DF2": [0.07, 0.71, 6.8, 8.0, 8.8], "r²SCAN+rVV10": [-0.05, 0.63, 7.7, 8.7, 9.4], "optB88-vdW": [0.15, 0.82, 5.6, 7.0, 7.9], "RPBE": [0.12, 0.77, 6.1, 7.4, 8.3], "bonds_at_the_saddle": "C–H 1.47 Å", "log10_prefactor": 14.2}, {"step": "cyclo[C(CHCH)CHCHCHCH]* → cyclo[C(CHC)CHCHCHCH]* + H*", "rev-vdW-DF2": [0.06, 0.56, 8.6, 9.4, 10.0], "r²SCAN+rVV10": [0.03, 0.53, 8.9, 9.7, 10.3], "optB88-vdW": [0.1, 0.62, 8.0, 8.9, 9.6], "RPBE": [0.09, 0.58, 8.3, 9.2, 9.8], "bonds_at_the_saddle": "C–H 1.54 Å", "log10_prefactor": 14.3}, {"step": "cyclo[C(CHC)CHCHCHCH]* → cyclo[C(CHC)CCHCHCH]* + H*", "rev-vdW-DF2": [0.53, 1.11, 2.8, 4.6, 5.9], "r²SCAN+rVV10": [0.48, 1.11, 2.7, 4.6, 5.9], "optB88-vdW": [0.61, 1.22, 1.5, 3.6, 5.0], "RPBE": [0.58, 1.19, 1.9, 3.9, 5.3], "bonds_at_the_saddle": "C–H 1.56 Å", "log10_prefactor": 14.3}, {"step": "cyclo[CH2CHCHCHCHCH]* → C6H6* + H*", "rev-vdW-DF2": [-0.47, 0.44, 9.3, 9.9, 10.4], "r²SCAN+rVV10": [-0.54, 0.41, 9.6, 10.2, 10.6], "optB88-vdW": [-0.41, 0.54, 8.2, 9.0, 9.6], "RPBE": [-0.35, 0.55, 8.1, 9.0, 9.6], "bonds_at_the_saddle": "C–H 1.50 Å", "log10_prefactor": 13.8}, {"step": "cyclo[C(CHC)CCHCHCH]* → cyclo[C(CHC)CCCHCH]* + H*", "rev-vdW-DF2": [0.47, 1.09, 3.6, 5.5, 6.9], "r²SCAN+rVV10": [0.55, 1.16, 3.0, 5.0, 6.4], "optB88-vdW": [0.32, 1.01, 4.5, 6.3, 7.5], "RPBE": [0.08, 0.84, 6.3, 7.8, 8.8], "bonds_at_the_saddle": "C–H 1.49 Å", "log10_prefactor": 15.2}, {"step": "C6H6* → cyclo[CCHCHCHCHCH]* + H*", "rev-vdW-DF2": [0.56, 1.2, 2.2, 4.2, 5.7], "r²SCAN+rVV10": [0.47, 1.16, 2.6, 4.5, 5.9], "optB88-vdW": [0.62, 1.29, 1.2, 3.4, 4.9], "RPBE": [0.6, 1.26, 1.6, 3.7, 5.2], "bonds_at_the_saddle": "C–H 1.58 Å", "log10_prefactor": 14.7}, {"step": "cyclo[C(CHC)CCCHCH]* → CCHCHC(C)CHC*", "note": "Its top is the highest of several saddles.", "rev-vdW-DF2": [-0.96, 0.18, 11.5, 11.8, 12.0], "r²SCAN+rVV10": [-1.16, 0.16, 11.7, 11.9, 12.1], "optB88-vdW": [-0.8, 0.26, 10.6, 11.0, 11.3], "RPBE": [-0.69, 0.26, 10.6, 11.0, 11.3], "bonds_at_the_saddle": "C–C 1.81 Å", "log10_prefactor": 13.3}, {"step": "cyclo[CCHCHCHCHCH]* → cyclo[CCCHCHCHCH]* + H*", "rev-vdW-DF2": [0.26, 1.01, 3.8, 5.6, 6.9], "r²SCAN+rVV10": [0.37, 1.17, 2.1, 4.2, 5.7], "optB88-vdW": [0.09, 0.84, 5.6, 7.1, 8.1], "RPBE": [-0.25, 0.51, 9.1, 10.0, 10.7], "bonds_at_the_saddle": "C–H 1.23 Å", "log10_prefactor": 14.5}, {"step": "cyclo[CCCHCHCHCH]* → CCHCHCHCHC*", "rev-vdW-DF2": [-0.6, 1.0, 3.3, 5.1, 6.3], "r²SCAN+rVV10": [-0.85, 1.04, 2.9, 4.7, 6.0], "optB88-vdW": [-0.36, 1.08, 2.5, 4.4, 5.7], "RPBE": [-0.09, 1.03, 3.0, 4.8, 6.1], "bonds_at_the_saddle": "C–C 1.85 Å", "log10_prefactor": 13.9}, {"step": "CCHCHCHCHC* → CCHCHCHCC* + H*", "rev-vdW-DF2": [0.47, 1.58, -1.3, 1.4, 3.4], "r²SCAN+rVV10": [0.55, 1.74, -3.0, 0.0, 2.2], "optB88-vdW": [0.34, 1.5, -0.5, 2.1, 4.0], "RPBE": [0.12, 1.29, 1.7, 4.0, 5.5], "bonds_at_the_saddle": "C–H 1.41 Å", "log10_prefactor": 15.3}, {"step": "CCHCHCHCC* → CCHCHCHC* + C*", "rev-vdW-DF2": [-0.56, 0.9, 4.0, 5.6, 6.7], "r²SCAN+rVV10": [-0.75, 0.92, 3.8, 5.4, 6.6], "optB88-vdW": [-0.4, 1.0, 3.0, 4.8, 6.0], "RPBE": [-0.23, 1.04, 2.5, 4.4, 5.7], "bonds_at_the_saddle": "C–C 1.92 Å", "log10_prefactor": 13.5}, {"step": "CCHCHCHC* → CHCHCHC* + C*", "rev-vdW-DF2": [0.59, 1.66, -4.9, -1.9, 0.2], "r²SCAN+rVV10": [0.45, 1.64, -4.8, -1.8, 0.3], "optB88-vdW": [0.71, 1.67, -5.1, -2.1, 0.1], "RPBE": [0.73, 1.72, -5.6, -2.5, -0.3], "bonds_at_the_saddle": "C–C 2.58 Å", "log10_prefactor": 12.6}, {"step": "CHCHCHC* → CCHCHC* + H*", "rev-vdW-DF2": [-0.28, 0.32, 11.0, 11.4, 11.7], "r²SCAN+rVV10": [-0.36, 0.27, 11.6, 11.9, 12.1], "optB88-vdW": [-0.21, 0.43, 9.9, 10.5, 11.0], "RPBE": [-0.22, 0.39, 10.3, 10.8, 11.2], "bonds_at_the_saddle": "C–H 1.46 Å", "log10_prefactor": 14.3}, {"step": "CCHCHC* → CHCHC* + C*", "times": "2", "rev-vdW-DF2": [0.53, 1.65, -3.9, -0.9, 1.2], "r²SCAN+rVV10": [0.42, 1.69, -4.3, -1.3, 0.9], "optB88-vdW": [0.54, 1.65, -4.0, -0.9, 1.2], "RPBE": [0.57, 1.69, -4.3, -1.2, 0.9], "bonds_at_the_saddle": "C–C 2.13 Å", "log10_prefactor": 13.6}, {"step": "CHCHC* → CHC* + CH*", "times": "2", "rev-vdW-DF2": [0.0, 1.27, 0.6, 2.9, 4.5], "r²SCAN+rVV10": [-0.08, 1.32, 0.2, 2.5, 4.1], "optB88-vdW": [0.05, 1.3, 0.4, 2.7, 4.3], "RPBE": [0.01, 1.29, 0.5, 2.8, 4.4], "bonds_at_the_saddle": "C–C 2.00 Å", "log10_prefactor": 14.1}, {"step": "CHC* → CH* + C*", "times": "2", "rev-vdW-DF2": [-0.72, 0.72, 5.1, 6.4, 7.3], "r²SCAN+rVV10": [-0.79, 0.73, 5.1, 6.4, 7.3], "optB88-vdW": [-0.68, 0.74, 5.0, 6.3, 7.2], "RPBE": [-0.65, 0.76, 4.8, 6.1, 7.1], "bonds_at_the_saddle": "C–C 2.29 Å", "log10_prefactor": 12.8}, {"step": "CH* + N* → HCN*", "times": "4", "rev-vdW-DF2": [0.89, 1.75, -5.2, -1.9, 0.4], "r²SCAN+rVV10": [0.99, 1.85, -6.3, -2.8, -0.4], "optB88-vdW": [0.82, 1.75, -5.2, -2.0, 0.3], "RPBE": [0.8, 1.7, -4.7, -1.5, 0.7], "bonds_at_the_saddle": "C–N 1.71 Å", "log10_prefactor": 13.5}, {"step": "C* + N* → CN*", "times": "6", "rev-vdW-DF2": [0.52, 2.03, -7.8, -4.0, -1.4], "r²SCAN+rVV10": [0.6, 2.18, -9.3, -5.3, -2.5], "optB88-vdW": [0.37, 2.03, -7.7, -4.0, -1.4], "RPBE": [0.28, 1.96, -7.0, -3.4, -0.8], "bonds_at_the_saddle": "C–N 1.79 Å", "log10_prefactor": 13.8}, {"step": "CN* + H* → HCN*", "times": "6", "rev-vdW-DF2": [-0.1, 0.95, 2.7, 4.4, 5.6], "r²SCAN+rVV10": [0.01, 1.07, 1.4, 3.3, 4.7], "optB88-vdW": [-0.05, 1.04, 1.8, 3.6, 4.9], "RPBE": [-0.02, 1.02, 2.0, 3.8, 5.1], "bonds_at_the_saddle": "C–H 1.32 Å", "log10_prefactor": 12.8}, {"step": "HCN* → HCN(g)", "times": "10", "rev-vdW-DF2": [1.42, 1.42, 2.4, 5.0, 6.7], "r²SCAN+rVV10": [1.67, 1.67, -0.2, 2.8, 4.9], "optB88-vdW": [1.27, 1.27, 3.9, 6.2, 7.8], "RPBE": [0.67, 0.67, 10.3, 11.5, 12.3], "log10_prefactor": 17.4}, {"step": "2 H* → H2*", "times": "3", "rev-vdW-DF2": [0.96, 1.01, 4.0, 6.0, 7.3], "r²SCAN+rVV10": [1.18, 1.19, 2.2, 4.4, 6.0], "optB88-vdW": [0.88, 0.95, 4.7, 6.5, 7.8], "RPBE": [0.77, 0.93, 4.9, 6.7, 7.9], "bonds_at_the_saddle": "H–H 0.76 Å", "log10_prefactor": 14.9}, {"step": "H2* → H2(g)", "times": "3", "rev-vdW-DF2": [0.05, 0.05, 11.1, 11.0, 11.0], "r²SCAN+rVV10": [0.06, 0.06, 11.0, 10.9, 10.9], "optB88-vdW": [0.06, 0.06, 11.0, 10.9, 10.9], "RPBE": [-0.02, 0.0, 11.8, 11.6, 11.5], "log10_prefactor": 11.4}, {"step": "Ir* → Ir(s)", "reaction_energy_eV": {"rev-vdW-DF2": -1.83, "r²SCAN+rVV10": -1.93, "optB88-vdW": -1.73, "RPBE": -1.72}}]}, {"dose": "(CH3)2NNH2", "sum": "CCHCHC(C)CHC* + 13 (CH3)2NNH2(g) → 13 CH3NCH2(g) + CCHCHC* + 3 HCN(g) + 37/2 H2(g) + 10 N*", "steps": [{"step": "CCHCHC(C)CHC* → CCHCHCCHC* + C*", "rev-vdW-DF2": [0.07, 1.46, -2.2, 0.4, 2.3], "r²SCAN+rVV10": [-0.01, 1.42, -1.8, 0.8, 2.6], "optB88-vdW": [0.04, 1.51, -2.7, 0.1, 2.0], "RPBE": [0.05, 1.61, -3.8, -0.9, 1.2], "bonds_at_the_saddle": "C–C 2.71 Å", "log10_prefactor": 13.3}, {"step": "(CH3)2NNH2(g) → (CH3)2NNH2*", "times": "13", "rev-vdW-DF2": [-1.85, 0.0, 5.0, 5.0, 4.9], "r²SCAN+rVV10": [-2.19, 0.0, 5.0, 5.0, 4.9], "optB88-vdW": [-1.83, 0.0, 5.0, 5.0, 4.9], "RPBE": [-0.47, 0.0, 3.8, 3.1, 2.7]}, {"step": "CCHCHCCHC* → CHCCHCHC* + C*", "rev-vdW-DF2": [0.17, 1.29, -0.2, 2.1, 3.8], "r²SCAN+rVV10": [0.1, 1.31, -0.5, 1.9, 3.6], "optB88-vdW": [0.2, 1.27, -0.1, 2.2, 3.9], "RPBE": [0.21, 1.31, -0.4, 1.9, 3.6], "bonds_at_the_saddle": "C–C 2.23 Å", "log10_prefactor": 13.4}, {"step": "(CH3)2NNH2* → N(CH3)2* + NH2*", "times": "13", "rev-vdW-DF2": [-0.88, 0.2, 11.5, 11.8, 12.0], "r²SCAN+rVV10": [-0.96, 0.29, 10.6, 11.0, 11.3], "optB88-vdW": [-0.86, 0.17, 11.9, 12.1, 12.2], "RPBE": [-0.81, 0.2, 11.5, 11.8, 12.0], "bonds_at_the_saddle": "N–N 1.90 Å", "log10_prefactor": 13.5}, {"step": "CHCCHCHC* → CCHCHC* + CH*", "note": "Its lowest proposed path had no saddle. Any further barrier is the height of a pose on that path over the lowest one.", "rev-vdW-DF2": [-0.46, 3.3, 4.9, 6.1], "r²SCAN+rVV10": [-0.66, 0.95, 3.2, 4.9, 6.1], "optB88-vdW": [-0.28, 0.99, 2.8, 4.5, 5.8], "RPBE": [-0.27, 0.98, 2.9, 4.6, 5.8], "log10_prefactor": 13.2}, {"step": "N(CH3)2* → CH3NCH2* + H*", "times": "13", "rev-vdW-DF2": [-0.54, 0.39, 9.7, 10.3, 10.7], "r²SCAN+rVV10": [-0.6, 0.35, 10.1, 10.6, 10.9], "optB88-vdW": [-0.48, 0.48, 8.7, 9.5, 10.0], "RPBE": [-0.46, 0.46, 8.9, 9.6, 10.1], "bonds_at_the_saddle": "C–H 1.40 Å", "log10_prefactor": 13.6}, {"step": "CH3NCH2* → CH3NCH2(g)", "times": "13", "rev-vdW-DF2": [1.98, 1.98, -1.9, 1.6, 4.1], "r²SCAN+rVV10": [2.27, 2.27, -4.9, -0.9, 1.9], "optB88-vdW": [1.9, 1.9, -1.1, 2.3, 4.6], "RPBE": [0.85, 0.85, 10.2, 11.6, 12.6], "log10_prefactor": 19.0}, {"step": "NH2* → NH* + H*", "times": "13", "rev-vdW-DF2": [-0.21, 1.04, 3.8, 5.5, 6.6], "r²SCAN+rVV10": [-0.25, 1.05, 3.7, 5.4, 6.6], "optB88-vdW": [-0.19, 1.1, 3.2, 5.0, 6.2], "RPBE": [-0.15, 1.13, 2.9, 4.7, 6.0], "bonds_at_the_saddle": "N–H 1.36 Å", "log10_prefactor": 14.6}, {"step": "NH* → H* + N*", "times": "13", "rev-vdW-DF2": [0.21, 1.19, 2.1, 4.1, 5.5], "r²SCAN+rVV10": [0.14, 1.21, 2.0, 4.0, 5.4], "optB88-vdW": [0.23, 1.24, 1.6, 3.7, 5.1], "RPBE": [0.23, 1.2, 2.1, 4.1, 5.5], "bonds_at_the_saddle": "N–H 1.41 Å", "log10_prefactor": 14.6}, {"step": "CH* + N* → HCN*", "values": "as above"}, {"step": "C* + N* → CN*", "times": "2", "values": "as above"}, {"step": "CN* + H* → HCN*", "times": "2", "values": "as above"}, {"step": "HCN* → HCN(g)", "times": "3", "values": "as above"}, {"step": "2 H* → H2*", "times": "37/2", "values": "as above"}, {"step": "H2* → H2(g)", "times": "37/2", "values": "as above"}]}]}, "competing_reactions": {"fastest_steps_of_each_reactant_and_ligand": {"Ir(EtCp)(chd)*": [{"step": "Ir(EtCp)(chd)* → Ir(chd)* + (EtCp)*", "values": "as above"}, {"step": "Ir(EtCp)(chd)* → Ir(cyclo[CH2CHCHCHCHCH])(EtCp)* + H*", "rev-vdW-DF2": [-2.67, 0.52, 8.6, 9.6, 10.2], "r²SCAN+rVV10": [-2.94, 0.67, 7.0, 8.2, 9.1], "optB88-vdW": [-2.51, 0.51, 8.7, 9.6, 10.2], "RPBE": [-1.53, 0.06, 13.0, 13.1, 13.1], "bonds_at_the_saddle": "C–H 1.61 Å", "log10_prefactor": 14.1}, {"step": "Ir(EtCp)(chd)* → Ir(cyclo[C(CHCH3)CHCHCHCH])(chd)* + H*", "rev-vdW-DF2": [-2.99, 0.61, 8.1, 9.1, 9.9], "r²SCAN+rVV10": [-3.33, 0.62, 7.9, 9.0, 9.8], "optB88-vdW": [-2.77, 0.73, 6.8, 8.0, 9.0], "RPBE": [-1.42, 0.77, 6.4, 7.7, 8.7], "bonds_at_the_saddle": "C–H 1.44 Å", "log10_prefactor": 14.5}, {"step": "Ir(EtCp)(chd)* → Ir(EtCp)(chd)(g)", "rev-vdW-DF2": [1.29, 1.29, 5.0, 7.3, 9.0], "r²SCAN+rVV10": [1.71, 1.71, 0.5, 3.6, 5.8], "optB88-vdW": [1.39, 1.39, 3.9, 6.4, 8.2], "RPBE": [-0.55, 0.0, 13.0, 13.1, 13.1], "log10_prefactor": 18.7}], "(CH3)2NNH2*": [{"step": "(CH3)2NNH2* → N(CH3)2* + NH2*", "values": "as above"}, {"step": "(CH3)2NNH2* → CH3N(CH2)NH2* + H*", "rev-vdW-DF2": [-0.43, 0.74, 7.0, 8.1, 8.9], "r²SCAN+rVV10": [-0.52, 0.77, 6.7, 7.9, 8.7], "optB88-vdW": [-0.35, 0.8, 6.3, 7.6, 8.4], "RPBE": [-0.29, 0.68, 7.5, 8.6, 9.3], "bonds_at_the_saddle": "C–H 1.52 Å", "log10_prefactor": 14.6}, {"step": "(CH3)2NNH2* → (CH3)2NNH2(g)", "rev-vdW-DF2": [1.85, 1.85, -0.4, 2.8, 5.0], "r²SCAN+rVV10": [2.19, 2.19, -4.1, -0.2, 2.4], "optB88-vdW": [1.83, 1.83, -0.2, 3.0, 5.2], "RPBE": [0.47, 0.47, 13.0, 13.1, 13.1], "log10_prefactor": 19.0}], "(EtCp)*": [{"step": "(EtCp)* → cyclo[C(CHCH3)CHCHCHCH]* + H*", "values": "as above"}], "chd*": [{"step": "chd* → cyclo[CH2CHCHCHCHCH]* + H*", "rev-vdW-DF2": [-0.48, 0.44, 9.2, 9.8, 10.3], "r²SCAN+rVV10": [-0.6, 0.4, 9.6, 10.2, 10.6], "optB88-vdW": [-0.42, 0.53, 8.2, 9.0, 9.6], "RPBE": [-0.35, 0.56, 7.9, 8.8, 9.4], "bonds_at_the_saddle": "C–H 1.48 Å", "log10_prefactor": 13.7}, {"step": "chd* → chd(g)", "rev-vdW-DF2": [2.53, 2.53, -7.9, -3.2, 0.0], "r²SCAN+rVV10": [2.96, 2.96, -12.5, -7.0, -3.3], "optB88-vdW": [2.38, 2.38, -6.3, -1.9, 1.1], "RPBE": [0.81, 0.81, 10.5, 11.9, 12.9], "log10_prefactor": 19.0}]}, "the_precursor_alone": {"about": "One dose and purge of the precursor on the clean face at 400 °C, in rev-vdW-DF2's simulation.", "gases_given_off_less_taken_up_per_nm2": {"H2(g)": 7.2, "Ir(EtCp)(chd)(g)": -1.4, "C6H6(g)": 0.3}, "left_on_each_nm2": {"CCHCHC(C)CHC*": 1.3, "CCHCHCHC*": 1.1, "CCHCHC*": 0.45, "C*": 0.38}, "one_of_its_routes": "Ir(EtCp)(chd)(g) → Ir(s) + C6H6(g) + CCHCHC(C)CHC* + 4 H2(g)", "steps": [{"step": "Ir(EtCp)(chd)(g) → Ir(EtCp)(chd)*", "values": "as above"}, {"step": "Ir(EtCp)(chd)* → Ir(chd)* + (EtCp)*", "values": "as above"}, {"step": "Ir(chd)* → Ir(cyclo[CH2CHCHCHCHCH])* + H*", "values": "as above"}, {"step": "(EtCp)* → cyclo[C(CHCH3)CHCHCHCH]* + H*", "values": "as above"}, {"step": "Ir(cyclo[CH2CHCHCHCHCH])* → Ir* + cyclo[CH2CHCHCHCHCH]*", "values": "as above"}, {"step": "cyclo[C(CHCH3)CHCHCHCH]* → cyclo[C(CHCH2)CHCHCHCH]* + H*", "values": "as above"}, {"step": "cyclo[C(CHCH2)CHCHCHCH]* → cyclo[C(CHCH)CHCHCHCH]* + H*", "values": "as above"}, {"step": "cyclo[C(CHCH)CHCHCHCH]* → cyclo[C(CHC)CHCHCHCH]* + H*", "values": "as above"}, {"step": "cyclo[C(CHC)CHCHCHCH]* → cyclo[C(CHC)CCHCHCH]* + H*", "values": "as above"}, {"step": "cyclo[CH2CHCHCHCHCH]* → C6H6* + H*", "values": "as above"}, {"step": "cyclo[C(CHC)CCHCHCH]* → cyclo[C(CHC)CCCHCH]* + H*", "values": "as above"}, {"step": "cyclo[C(CHC)CCCHCH]* → CCHCHC(C)CHC*", "values": "as above"}, {"step": "C6H6* → C6H6(g)", "rev-vdW-DF2": [2.29, 2.29, -6.0, -1.8, 1.1], "r²SCAN+rVV10": [2.73, 2.73, -10.8, -5.8, -2.3], "optB88-vdW": [2.04, 2.04, -3.4, 0.3, 2.9], "RPBE": [0.5, 0.5, 13.0, 13.1, 13.1], "log10_prefactor": 18.3}, {"step": "2 H* → H2*", "times": "4", "values": "as above"}, {"step": "H2* → H2(g)", "times": "4", "values": "as above"}, {"step": "Ir* → Ir(s)", "values": "as above"}]}, "by_thermodynamics": {"about": "Each reactant's most favourable overall reaction by itself or with the film, whatever its rate, among the calculated solids and this network's gases, by rev-vdW-DF2's free energy at 300 °C.", "Ir(EtCp)(chd)": {"reaction": "Ir(EtCp)(chd)(g) → Ir(s) + 35/4 C(s) + 17/4 CH4(g)", "electronic energy, and free energy at 200, 300 and 400 °C with each gas at 1 bar, in eV": {"rev-vdW-DF2": [-5.58, -7.75, -8.15, -8.54], "r²SCAN+rVV10": [-5.75, -7.93, -8.33, -8.71], "optB88-vdW": [-5.77, -7.94, -8.34, -8.73], "RPBE": [-4.66, -6.84, -7.24, -7.62]}, "agreement": "The functionals agree on the sign at 300 °C, where they differ by up to 1.10 eV, or 14% of its mean size."}, "(CH3)2NNH2": {"reaction": "(CH3)2NNH2(g) → N2(g) + 2 CH4(g)", "electronic energy, and free energy at 200, 300 and 400 °C with each gas at 1 bar, in eV": {"rev-vdW-DF2": [-1.71, -3.26, -3.54, -3.81], "r²SCAN+rVV10": [-1.76, -3.32, -3.59, -3.87], "optB88-vdW": [-1.83, -3.38, -3.66, -3.94], "RPBE": [-2.3, -3.86, -4.13, -4.41]}, "agreement": "The functionals agree on the sign at 300 °C, where they differ by up to 0.59 eV, or 16% of its mean size."}}, "decomposition_in_the_gas": {"method": "Single points in Gaussian bases in our DFT code, on PBE0-D3(BJ) structures, for the single steps that a search with the learned potential OrbMol-v2 found likeliest. Saddles have transition-state theory's rates, and bonds that break without one a ceiling, from rejoining at every collision. The rates are for 10 Pa of the vapour in 100 Pa of N2, and are forward ones alone, so less is lost where the products rejoin. Surfaces, chains and routes of several steps aren't counted, and can be far faster. Against 5 measured rates of silanes' and aluminium alkyls' eliminations at high pressure, the rates were off by a mean factor of 18.1 in ωB97M-V, 19.8 in PBE0-D3(BJ) and 86.0 in r²SCAN-D4. As free-energy barriers, in ωB97M-V, 8 differences between them of over 0.2 eV (0.68 on average) were 29% off, and 100% had the right sign. So ωB97M-V missed our pass mark (tenfold, with differences under 50% off and 85% right in sign). No transition metal's rate was checked, nor the slowing at low pressure. These rates aren't in the simulation.", "Ir(EtCp)(chd)": {"fastest_at_400_°C": "Ir(EtCp)(chd) → Ir(cyclo[C(CH2)CHCHCHCH])(chd) + CH3", "doubts": ["A cyclic diene can pass its hydrogens to the metal and on to another ligand, or lose them as H2, in several steps, which the total lacks."], "log10 of a ceiling on the calculated channels' forward rate per second at 200, 300 and 400 °C": {"ωB97M-V": [-18.8, -12.1, -7.4], "PBE0-D3(BJ)": [-17.1, -10.7, -6.2], "r²SCAN-D4": [-13.6, -7.8, -3.8], "ωB97M(2)": [-19.1, -12.3, -7.6], "CCSD(T)": [-18.1, -11.6, -7.0]}}, "(CH3)2NNH2": {"fastest_at_400_°C": "(CH3)2NNH2 → N(CH3)2 + NH2", "log10 of a ceiling on the calculated channels' forward rate per second at 200, 300 and 400 °C": {"ωB97M-V": [-9.6, -4.9, -1.7], "PBE0-D3(BJ)": [-8.5, -4.0, -1.1], "r²SCAN-D4": [-6.3, -2.5, 0.1], "ωB97M(2)": [-10.2, -5.3, -2.0], "CCSD(T)": [-9.4, -4.7, -1.6]}}}}, "simulated_growth": {"about": "Simulated every 25 °C. Growth is the metal's atoms a nm² in the last cycle, and counts from 0.15. It's unlimited, as in chemical vapour deposition, if it's over 30 or if a dose of the precursor by itself still deposits over a quarter as much after 200 to 1,900 s of it, on the shared steps, which lack any traps or routes that this cycle's add. That deposit may then still be changing, by tenfold or more. What one reactant deposits otherwise is named at about that share, and etching is a net loss of the metal. Such rates assume an endless supply of gas. Self-limited growth needn't be saturated, since the cycle may clear the residues that stop a reactant by itself. A window is where growth is self-limited, the metal's share of the deposit is within 9 at.% of the film's, the precursor doesn't go on depositing with its residues, and no foreign solid is named. One is named only if it's favoured at the end of every dose (in unlimited growth, of the precursor's), among the elements and the incomplete set of compounds, nearly all binary, that were calculated. The face also has to hold over one atom a nm² of each of its foreign elements, even if only in whole ligands, so a solid may be favoured within a window too. Of several, the one that gains most for each of its atoms is named, though another may be more stable. All four functionals put every checked deposition from a halide, a carbonyl or RuO4 too far uphill, by about half of its enthalpy's mean size, so a lack of growth, or etching, may be false even where they agree.", "doubt": "The precursor's carbon has no sink in the model's main runs, so any that stays shuts the face, and limits the growth by assumption. A lack of deposition by the precursor alone, or a window's upper end, is therefore no sign that it's stable. In the other limit, if its carbon can also become graphite with no barrier, which may be too easy, the precursor alone first goes on depositing at 350 °C in rev-vdW-DF2. Only bare C atoms and chains become graphite, so any other fragments can jam the face, and delay that by over 100 K.", "rev-vdW-DF2": {"outcomes": {"50 to 475 °C": "no growth of Ir, with solid C favoured", "500 to 525 °C": "self-limited growth, with solid C favoured", "550 to 650 °C": "no growth of Ir, with solid C favoured"}, "°C": [100, 150, 200, 250, 300, 350, 400], "Ir in a cycle": [0, 0, 0, 0, 0, 0, 0], "Ir from the precursor alone, with no sink for its carbon": [0, 0, 0, 0, 0, 0, 0], "Ir from the precursor alone, if its residues can form solids, and its carbon graphite, with no barrier": [0, 0, 0, 0, 0, 0.45, 3.6], "still_changing_in_the_last_cycle": "375 °C", "C left in broken ligands by its first dose": [16, 17, 17, 16, 17, 17, 17], "at_400_°C_where_the_cycles_give_no_growth": {"left_on_each_nm2": {"N*": 4.4, "CCHCHC*": 2.5, "CCHCHCHC*": 1.5, "CN*": 0.2}, "most_limiting_step": "CH* + N* → HCN*, in the dose and purge of (CH3)2NNH2. Its barrier on the bare face is 1.75 eV. Made ten times faster both ways, it raises the growth a few cycles later from 0.0026 to 0.099, the most of 68 tried that pile up no residue. Over the last 20 of 200 more cycles the mean growth is 0.11 with that haste, and 0.0026 without."}}, "r²SCAN+rVV10": {"outcomes": {"50 to 475 °C": "no growth of Ir, with solid C favoured", "500 to 625 °C": "self-limited growth, with solid C favoured", "650 °C": "no growth of Ir, with solid C favoured"}, "°C": [100, 150, 200, 250, 300, 350, 400], "Ir in a cycle": [0, 0, 0, 0, 0, 0, 0], "Ir from the precursor alone, with no sink for its carbon": [0, 0, 0, 0, 0, 0, 0], "Ir from the precursor alone, if its residues can form solids, and its carbon graphite, with no barrier": [0, 0, 0, 0, 0, 0, 2.2], "C left in broken ligands by its first dose": [17, 17, 18, 17, 17, 18, 18], "at_400_°C_where_the_cycles_give_no_growth": {"left_on_each_nm2": {"N*": 5.2, "CCHCHC*": 2.7, "CCHCHCHC*": 1.4}, "most_limiting_step": "CH* + N* → HCN*, in the dose and purge of (CH3)2NNH2. Its barrier on the bare face is 1.85 eV. Made ten times faster both ways, it raises the growth a few cycles later from 0.00055 to 0.0019, the most of 55 tried that pile up no residue. Over the last 20 of 200 more cycles the mean growth is 0.0069 with that haste, and 0.00055 without."}}, "optB88-vdW": {"outcomes": {"50 to 450 °C": "no growth of Ir, with solid C favoured", "475 to 575 °C": "self-limited growth, with solid C favoured", "600 to 650 °C": "no growth of Ir, with solid C favoured"}, "°C": [100, 150, 200, 250, 300, 350, 400], "Ir in a cycle": [0, 0, 0, 0, 0, 0, 0], "Ir from the precursor alone, with no sink for its carbon": [0.018, 0, 0, 0, 0, 0, 0], "Ir from the precursor alone, if its residues can form solids, and its carbon graphite, with no barrier": [0.018, 0, 0, 0, 0, 0.87, 4.6], "C left in broken ligands by its first dose": [10, 15, 17, 17, 18, 18, 18], "at_400_°C_where_the_cycles_give_no_growth": {"left_on_each_nm2": {"N*": 4.1, "CCHCHCHC*": 2.7, "CCHCHC*": 0.8, "CCHCHC(C)CHC*": 0.28}, "most_limiting_step": "CH3NCH2* → CH3NCH2(g), in the dose and purge of (CH3)2NNH2. Its barrier on the bare face is 1.90 eV. Made ten times faster both ways, it raises the growth a few cycles later from 0.00093 to 0.0059, the most of 7 tried that pile up no residue. Over the last 20 of 200 more cycles the mean growth is 0.0083 with that haste, and 0.00086 without."}}, "RPBE": {"outcomes": {"50 to 250 °C": "no growth of Ir, with solid C favoured", "275 to 650 °C": "no growth of Ir"}, "°C": [100, 150, 200, 250, 300, 350, 400], "Ir in a cycle": [0, 0, 0, 0, 0, 0, 0], "Ir from the precursor alone, with no sink for its carbon": [0, 0, 0, 0, 0, 0, 0], "Ir from the precursor alone, if its residues can form solids, and its carbon graphite, with no barrier": [0, 0, 0, 0, 0, 0, 0], "C left in broken ligands by its first dose": [0, 0, 0, 0, 0, 0, 0], "at_400_°C_where_the_cycles_give_no_growth": {"left_on_each_nm2": {"N*": 3.9, "CN*": 0.34}, "most_limiting_step": "Ir(EtCp)(chd)* → Ir(cyclo[CH2CHCHCHCHCH])(EtCp)* + H*, in the dose and purge of Ir(EtCp)(chd). Its barrier on the bare face is 0.06 eV. Made ten times faster both ways, it raises the growth a few cycles later from 1e-05 to 1.9e-05, the most of 67 tried that pile up no residue. Over the last 20 of 200 more cycles the mean growth is 1.9e-05 with that haste, and 1e-05 without."}}, "rev-vdW-DF2, if every adsorbate crowds every other": {"50 to 125 °C": "no growth of Ir", "150 to 375 °C": "no growth of Ir, with solid C favoured", "400 to 475 °C": "self-limited growth, with solid C favoured", "500 to 650 °C": "self-limited growth"}}, "one_simulated_cycle": {"about": "Cycle 4 of rev-vdW-DF2's simulation at 500 °C, on each nm². Only the largest amounts are given.", "doses": [{"dose": "Ir(EtCp)(chd)", "gases_given_off_less_taken_up": {"HCN(g)": 2.0, "H2(g)": 0.56, "Ir(EtCp)(chd)(g)": -0.22, "C6H6(g)": 0.21}, "left_after_its_purge": {"CCHCHC*": 2.3, "N*": 0.86, "CCHCHC(C)CHC*": 0.74, "C*": 0.61}}, {"dose": "(CH3)2NNH2", "gases_given_off_less_taken_up": {"H2(g)": 57000, "(CH3)2NNH2(g)": -31000, "HCN(g)": 23000, "CH3NCH2(g)": 19000, "N2(g)": 7400, "NH3(g)": 4300, "CH2NH(g)": 0.46}, "left_after_its_purge": {"CCHCHC*": 3.0, "N*": 2.7, "C*": 0.47, "CCHCHCHC*": 0.38, "CCHCHC(C)CHC*": 0.19, "CN*": 0.14}}]}, "simulated_window_up_to_400_°C": {"rev-vdW-DF2": "none", "r²SCAN+rVV10": "none", "optB88-vdW": "none", "RPBE": "none", "agreement": "No functional has one.", "rev-vdW-DF2, if every adsorbate crowds every other": "none"}}